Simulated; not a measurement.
{"series": "Ions by the loss of SH from In(SH)ₙ, in the gas", "what_changes": "the number of SH ligands, n", "about": "These values are gathered from the members' own records, and the series may have further members that aren't given here. A pair of members is compared in the methods that have both. The methods disagree on it if two put it in opposite orders, each by more than any stated margin, and it's otherwise too close to tell if one is within that margin. Signs are counted likewise. A percentage is null where the mean size is within the margin. Agreement between methods doesn't show that they're right.", "quantities": [{"quantity": "the threshold at 0 K of dissociative attachment, with the electron on what is lost, in eV", "methods_and_checks": ["A threshold is the least energy that an electron has to bring for the parts at rest, with no barrier or resonance calculated, and a negative one means that the step gives out energy. Single points in PySCF, in a triple-zeta basis with diffuse functions (quadruple zeta for CCSD(T)), on ωB97X-D3(BJ) structures, with a shared spin–orbit shift and, unless the value is vertical, zero-point energy. A member may never have been made. Each ion has the lowest form that any start reached. Other isomers weren't searched for, and may lie lower. Thresholds of attachment aren't checked against measurements."], "members": [{"member": "e⁻ + In(SH) → In + SH⁻", "ωB97M-V": 0.92, "PBE0-D3(BJ)": 1.0, "r²SCAN-D4": 1.0, "B2GP-PLYP-D3(BJ)": 1.06, "CCSD(T)": 0.94}, {"member": "e⁻ + In(SH)2 → In(SH) + SH⁻", "ωB97M-V": -0.86, "PBE0-D3(BJ)": -0.72, "r²SCAN-D4": -0.67, "B2GP-PLYP-D3(BJ)": -0.85, "CCSD(T)": -0.92}, {"member": "e⁻ + In(SH)3 → In(SH)2 + SH⁻", "ωB97M-V": 0.82, "PBE0-D3(BJ)": 0.81, "r²SCAN-D4": 0.73, "B2GP-PLYP-D3(BJ)": 0.83, "CCSD(T)": 0.82}], "agreement": {"margin": 0.05, "all methods": {"on_each_member's_sign": {"agree": 3, "disagree": 0}, "on_each_pair's_order": {"agree": 3, "disagree": 0}}, "PBE0-D3(BJ) against ωB97M-V": {"on_each_member's_sign": {"agree": 3, "disagree": 0}, "on_each_pair's_order": {"agree": 3, "disagree": 0}, "mean_difference": 0.07, "mean_absolute_difference_as_percent_of_the_mean_size": 8.8, "mean_absolute_difference_in_changes_between_members_as_percent_of_their_mean_size": 8.4}, "r²SCAN-D4 against ωB97M-V": {"on_each_member's_sign": {"agree": 3, "disagree": 0}, "on_each_pair's_order": {"agree": 3, "disagree": 0}, "mean_difference": 0.06, "mean_absolute_difference_as_percent_of_the_mean_size": 13.8, "mean_absolute_difference_in_changes_between_members_as_percent_of_their_mean_size": 15.7}, "B2GP-PLYP-D3(BJ) against ωB97M-V": {"on_each_member's_sign": {"agree": 3, "disagree": 0}, "on_each_pair's_order": {"agree": 3, "disagree": 0}, "mean_difference": 0.0533, "mean_absolute_difference_as_percent_of_the_mean_size": 6.2, "mean_absolute_difference_in_changes_between_members_as_percent_of_their_mean_size": 7.3}, "CCSD(T) against ωB97M-V": {"on_each_member's_sign": {"agree": 3, "disagree": 0}, "on_each_pair's_order": {"agree": 3, "disagree": 0}, "mean_difference": -0.0133, "mean_absolute_difference_as_percent_of_the_mean_size": 3.1, "mean_absolute_difference_in_changes_between_members_as_percent_of_their_mean_size": 4.5}}}, {"quantity": "the threshold at 0 K of dissociative ionisation, in eV", "methods_and_checks": ["A threshold is the least energy that an electron has to bring for the parts at rest, with no barrier or resonance calculated, and a negative one means that the step gives out energy. Single points in PySCF, in a triple-zeta basis with diffuse functions (quadruple zeta for CCSD(T)), on ωB97X-D3(BJ) structures, with a shared spin–orbit shift and, unless the value is vertical, zero-point energy. A member may never have been made. Each ion has the lowest form that any start reached. Other isomers weren't searched for, and may lie lower. The check that follows covers only the members that are marked as within it. On 16 measured thresholds of dissociative ionisation (of halomethanes, three hydrides and three carbonyls), ωB97M-V is off by a mean of 0.25 eV (2.1%), which passes the limit of 3% that was set beforehand, as do its trends."], "members": [{"member": "e⁻ + In(SH) → In⁺ + SH + 2 e⁻", "ωB97M-V": 8.95, "PBE0-D3(BJ)": 9.02, "r²SCAN-D4": 9.11, "B2GP-PLYP-D3(BJ)": 8.96, "CCSD(T)": 8.94}, {"member": "e⁻ + In(SH)2 → In(SH)⁺ + SH + 2 e⁻", "ωB97M-V": 9.93, "PBE0-D3(BJ)": 9.92, "r²SCAN-D4": 10.0, "B2GP-PLYP-D3(BJ)": 9.84, "CCSD(T)": 9.9}, {"member": "e⁻ + In(SH)3 → In(SH)2⁺ + SH + 2 e⁻", "ωB97M-V": 10.22, "PBE0-D3(BJ)": 10.18, "r²SCAN-D4": 10.2, "B2GP-PLYP-D3(BJ)": 10.16, "CCSD(T)": 10.25}], "agreement": {"margin": 0.05, "all methods": {"on_each_member's_sign": {"agree": 3, "disagree": 0}, "on_each_pair's_order": {"agree": 3, "disagree": 0}}, "PBE0-D3(BJ) against ωB97M-V": {"on_each_member's_sign": {"agree": 3, "disagree": 0}, "on_each_pair's_order": {"agree": 3, "disagree": 0}, "mean_difference": 0.00667, "mean_absolute_difference_as_percent_of_the_mean_size": 0.4, "mean_absolute_difference_in_changes_between_members_as_percent_of_their_mean_size": 8.7}, "r²SCAN-D4 against ωB97M-V": {"on_each_member's_sign": {"agree": 3, "disagree": 0}, "on_each_pair's_order": {"agree": 3, "disagree": 0}, "mean_difference": 0.07, "mean_absolute_difference_as_percent_of_the_mean_size": 0.9, "mean_absolute_difference_in_changes_between_members_as_percent_of_their_mean_size": 14.2}, "B2GP-PLYP-D3(BJ) against ωB97M-V": {"on_each_member's_sign": {"agree": 3, "disagree": 0}, "on_each_pair's_order": {"agree": 3, "disagree": 0}, "mean_difference": -0.0467, "mean_absolute_difference_as_percent_of_the_mean_size": 0.5, "mean_absolute_difference_in_changes_between_members_as_percent_of_their_mean_size": 7.9}, "CCSD(T) against ωB97M-V": {"on_each_member's_sign": {"agree": 3, "disagree": 0}, "on_each_pair's_order": {"agree": 3, "disagree": 0}, "mean_difference": -0.00333, "mean_absolute_difference_as_percent_of_the_mean_size": 0.2, "mean_absolute_difference_in_changes_between_members_as_percent_of_their_mean_size": 4.7}}}, {"quantity": "the threshold at 0 K of dissociative attachment, with the electron on what remains, in eV", "methods_and_checks": ["A threshold is the least energy that an electron has to bring for the parts at rest, with no barrier or resonance calculated, and a negative one means that the step gives out energy. Single points in PySCF, in a triple-zeta basis with diffuse functions (quadruple zeta for CCSD(T)), on ωB97X-D3(BJ) structures, with a shared spin–orbit shift and, unless the value is vertical, zero-point energy. A member may never have been made. Each ion has the lowest form that any start reached. Other isomers weren't searched for, and may lie lower. Thresholds of attachment aren't checked against measurements."], "members": [{"member": "e⁻ + In(SH) → In⁻ + SH", "note": "One determinant may give only part of the spin–orbit lowering of the free In⁻, so thresholds that produce it may be too high.", "ωB97M-V": 2.95, "PBE0-D3(BJ)": 2.82, "r²SCAN-D4": 2.75, "B2GP-PLYP-D3(BJ)": 3.0, "CCSD(T)": 2.89}, {"member": "e⁻ + In(SH)2 → In(SH)⁻ + SH", "ωB97M-V": 0.96, "PBE0-D3(BJ)": 0.96, "r²SCAN-D4": 0.96, "B2GP-PLYP-D3(BJ)": 0.92, "CCSD(T)": 0.87}, {"member": "e⁻ + In(SH)3 → In(SH)2⁻ + SH", "ωB97M-V": 0.46, "PBE0-D3(BJ)": 0.47, "r²SCAN-D4": 0.41, "B2GP-PLYP-D3(BJ)": 0.38, "CCSD(T)": 0.38}], "agreement": {"margin": 0.05, "all methods": {"on_each_member's_sign": {"agree": 3, "disagree": 0}, "on_each_pair's_order": {"agree": 3, "disagree": 0}}, "PBE0-D3(BJ) against ωB97M-V": {"on_each_member's_sign": {"agree": 3, "disagree": 0}, "on_each_pair's_order": {"agree": 3, "disagree": 0}, "mean_difference": -0.04, "mean_absolute_difference_as_percent_of_the_mean_size": 3.2, "mean_absolute_difference_in_changes_between_members_as_percent_of_their_mean_size": 5.6}, "r²SCAN-D4 against ωB97M-V": {"on_each_member's_sign": {"agree": 3, "disagree": 0}, "on_each_pair's_order": {"agree": 3, "disagree": 0}, "mean_difference": -0.0833, "mean_absolute_difference_as_percent_of_the_mean_size": 5.7, "mean_absolute_difference_in_changes_between_members_as_percent_of_their_mean_size": 8.0}, "B2GP-PLYP-D3(BJ) against ωB97M-V": {"on_each_member's_sign": {"agree": 3, "disagree": 0}, "on_each_pair's_order": {"agree": 3, "disagree": 0}, "mean_difference": -0.0233, "mean_absolute_difference_as_percent_of_the_mean_size": 3.9, "mean_absolute_difference_in_changes_between_members_as_percent_of_their_mean_size": 5.2}, "CCSD(T) against ωB97M-V": {"on_each_member's_sign": {"agree": 3, "disagree": 0}, "on_each_pair's_order": {"agree": 3, "disagree": 0}, "mean_difference": -0.0767, "mean_absolute_difference_as_percent_of_the_mean_size": 5.3, "mean_absolute_difference_in_changes_between_members_as_percent_of_their_mean_size": 1.2}}}]}